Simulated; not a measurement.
{"formula": "Y2N", "space_group": "R-3m", "property": "altermagnetism and spin splitting", "method": {"name": "r²SCAN+rVV10", "program": "dft", "known_error": "Its classing of a given order agreed with a second analysis for all 137 antiferromagnets in our tests, so it is as sure as the calculated order and structure."}, "caution": "The crystal's structure or ground state is in some doubt; see the notes after the results.", "structure": {"cell": {"a": 3.509, "c": 17.685}, "sites": [["Y", "6c", 0, 0, 0.2585], ["N", "3a", 0, 0, 0]], "relaxed_in": "r²SCAN+rVV10", "starting_structure": "a calculated one from the Alexandria database"}, "values": {"is_altermagnet": false, "largest_spin_moment_within_a_sphere_μB": 0.13}, "ground_state": {"method": "r²SCAN+rVV10", "program": "dft", "energy_above_hull_meV_per_atom": 81, "magnetic_order": "antiferromagnetic"}, "notes_on_the_results": {"notes": ["In the calculated order, spins are parallel out to 3.51 Å, and opposed in all of the Y–Y pairs at 3.83 Å and in none at 4.84 Å. The real crystal's pattern can be another.", "It isn't an altermagnet, since a translation takes one spin's atoms to the other's, which makes the two spins' bands the same at every k-point. None of the orders that were searched is one.", "The remaining notes are on the crystal's structure and ground state.", "Only some starts reach its moments, and DFT often gives such a metal moments that the real one lacks, so this one's may not be real."]}}